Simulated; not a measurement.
{"formula": "LiVO2F2", "space_group": "P2_1/m", "property": "band gap", "method": {"name": "HSE06, without phonons or spin–orbit coupling, but for the values that name the coupling", "program": "dft", "known_error": "In our tests on 25 oxides of early transition metals to which it gave 2 to 4 eV, HSE06 missed the measured gap, mostly an edge of absorption, by 0.4 eV on average, and was usually too wide."}, "notes": ["HSE06's band edges were sought on its k-mesh, at points where the ground state's bands lie at or near their edges, and where its own levels pointed to a narrower gap. So a place that symmetry doesn't fix is usually taken from those bands, and is only rough.", "Coordinates of k are in the reciprocal axes of the conventional cell."], "caution": "The crystal's structure or ground state is in some doubt; see the notes after the results.", "structure": {"cell": {"a": 6.152, "b": 3.461, "c": 6.604, "beta": 111.29}, "sites": [["Li", "2e", 0.1636, 0.25, 0.1982], ["V", "2e", 0.3473, 0.25, 0.7648], ["O", "2e", 0.1937, 0.25, 0.5143], ["O", "2e", 0.5998, 0.25, 0.1525], ["F", "2e", 0.1077, 0.25, 0.8839], ["F", "2e", 0.6441, 0.25, 0.7457]], "relaxed_in": "r²SCAN", "starting_structure": "a calculated one from the Materials Project"}, "values": {"band_gap_eV": 3.53, "gap_type": "indirect", "valence_top_at": "near k = (0, 0.33, 0.5)", "conduction_bottom_at": "zone-boundary point k = (0.5, 0, 0)", "least_direct_gap_eV": 3.99, "least_direct_gap_at": "zone-boundary point k = (0.5, 0, 0)", "band_gap_with_spin_orbit_eV": 3.53}, "ground_state": {"method": "r²SCAN", "program": "dft", "energy_above_hull_meV_per_atom": 21, "band_gap_eV": 2.3, "magnetic_order": "none"}, "notes_on_the_results": {"notes": ["Spin–orbit coupling doesn't change the gap in r²SCAN on this structure, and so is taken not to change HSE06's.", "The remaining notes are on the crystal's structure and ground state.", "The crystal lies 21 meV per atom above another structure of this formula, one from our own calculations in space group Pc."]}, "run_times": {"this_property": ["HSE06 single point with band energies (12 atoms, 80 k-points, bands at 8 k-points): 27 s on 16 vCPUs (Intel Xeon).", "r²SCAN+SOC single point with band energies (12 atoms, 80 k-points, with a search for the band edges over many further k-points): 13 s on 16 vCPUs (Intel Xeon).", "Together these used 11 vCPU-minutes.", "Of these, the runs added for a study of the band edges with spin–orbit coupling (methods run: r²SCAN+SOC) used 3.5 vCPU-minutes.", "A calculation may also rest on runs that weren't added for it."]}}